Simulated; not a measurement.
{"formula": "Ni2ScAsO6", "space_group": "R3", "property": "effective masses", "method": {"name": "r²SCAN+U without spin–orbit coupling or phonons, as the bare bands' conductivity masses, averaged over each edge's carriers at 300 K", "program": "The DFT code and BoltzTraP2 26.3.1"}, "notes": ["A carrier's mass is the harmonic mean over directions.", "The distance to the next band is the least at one k-point, among the states within 0.1 eV of the edge.", "A density-of-states mass is that of one band with both spins which would hold as many carriers.", "The moments are held in their order, which a real crystal may have lost at 300 K. Another order, even of nearly the same energy, can halve or double a heavy mass.", "These masses can depend strongly on the U, and with the same U two codes differed by a quarter in one of our tests. Real carriers in such a crystal may hop as small polarons, which are left out.", "Coordinates of k are in the reciprocal axes of the conventional cell.", "The remaining notes are on the crystal's structure and ground state.", "In our tests on oxides of divalent Mn or Ni, the gap in r²SCAN with a U was mostly too narrow, by up to 1.8 eV.", "r²SCAN+U can choose the wrong magnetic order, or give one to a crystal that really has none."], "caution": "Some of these results are doubtful; see the notes after them.", "values": {"electron_mass_mₑ": 1.8, "electron_masses_by_direction_mₑ": {"in the ab plane": 2.0, "along c": 1.6}, "electron_density_of_states_mass_mₑ": 2.2, "effective_density_of_conduction_states_at_300_K_per_cm3": 8.3e+19, "conduction_bottom_at": "zone-boundary point k = (0, 0.5, 1)", "distance_to_the_next_conduction_band_of_its_spin_eV": 0.33, "distance_to_the_conduction_bottom_of_the_other_spin_eV": 0.15, "hole_mass_mₑ": 7.0, "hole_masses_by_direction_mₑ": {"in the ab plane": 8.4, "along c": 5.2}, "hole_density_of_states_mass_mₑ": 11, "effective_density_of_valence_states_at_300_K_per_cm3": 8.7e+20, "valence_top_at": "near k = (0, 0, 0.22)", "distance_to_the_next_valence_band_of_its_spin_eV": 0.0, "distance_to_the_valence_top_of_the_other_spin_eV": 0.09}, "structure": {"cell": {"a": 5.05, "c": 13.698}, "sites": [["Ni", "3a", 0, 0, 0], ["Ni", "3a", 0, 0, 0.4927], ["Sc", "3a", 0, 0, 0.2032], ["As", "3a", 0, 0, 0.6944], ["O", "9b", 0.0091, 0.3726, 0.4281], ["O", "9b", 0.0506, 0.6727, 0.2722]], "relaxed_in": "r²SCAN+U (U = 2.4 eV on Ni)", "starting_structure": "a calculated one from the Alexandria database"}, "ground_state": {"method": "r²SCAN+U", "program": "dft", "energy_above_hull_meV_per_atom": 44, "magnetic_order": "ferrimagnetic"}, "notes_on_the_results": {"notes": ["The remaining notes are on the crystal's structure and ground state.", "Its opposed Ni moments are equal, as in an antiferromagnet, and it counts as ferrimagnetic only because no symmetry relates their sites."], "on_the_method": {"known_error": "We have no test on magnets or on bands as narrow as its holes', whose masses depend strongly on the functional and the U, and whose real carriers often hop as small polarons."}}, "run_times": {"this_property": ["r²SCAN+U single point with band energies, 6 runs (10 atoms, 8×8×8 k-mesh, spin-polarised): from 13 s (bands at 90 k-points) to 41 s (bands at 320 k-points) on 16 vCPUs (AMD EPYC), summing to 2.4 min.", "BoltzTraP2, band interpolation and Boltzmann transport (10 atoms, 7 bands, 429 irreducible k-points): 14 s on 4 vCPUs (AMD EPYC).", "Together these used 39 vCPU-minutes."]}}